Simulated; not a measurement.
{"step": "CH3N(C)CHC* → CH3NC* + CHC*", "face": "CoAl(110)", "about": "Part of a network of reactions for the thermal atomic layer deposition of CoAl on itself. The slab was cut from the crystal at rev-vdW-DF2's lattice (a = 2.839 Å), and is 6.2 Å thick, with its lowest 50% of atoms held and Al and Co outermost. It's the face that NiAl and RhAl have lowest in rev-vdW-DF2, and its surface energy is 5% above that of CoAl's own lowest, (210), at the middle of the film's range of chemical potentials. In rev-vdW-DF2's tests of this slab with Cl, CO and an adatom, a finer k-mesh than the energies' moved an energy of adsorption by up to 0.02 eV (0.8%), a wider cell (where the site was the same) by 0.006 eV (0.3%), and more held layers by 0.04 eV (1.9%), where the percentages are of those energies' mean size. The clean slab has no moment in rev-vdW-DF2, but r²SCAN+rVV10 has a magnetic state that is 41 meV an atom lower, which isn't used.", "method": "Plane-wave PAW DFT in our DFT code. rev-vdW-DF2 made the structures and vibrations, from starts that learned potentials proposed, and r²SCAN+rVV10, optB88-vdW and RPBE are single points on those structures. optB88-vdW is close kin to rev-vdW-DF2, so their agreement shows little, and RPBE has no dispersion, so it binds large fragments too weakly. A star marks what is adsorbed. Each fragment is alone in its cell on a clean face, where a film that grows is crowded and rough. Energies are electronic, with no zero-point energy unless they say so. The slab is Al32Co32, with its lowest 32 atoms held, in a cell of 0.91 nm² by 25 Å, with a dipole correction. Its k-mesh is 2×2 shifted for structures and 3×3 shifted for energies, which are extrapolated from a Gaussian smearing of 0.2 eV. Each energy had a search for lower electronic states. rev-vdW-DF2's also tested for a magnet, and the other methods have spin only where it found one. Wavenumbers are with the slab held still, so by the reduced mass the stretch of a bond to one of its atoms is too low, by up to about half where that atom is much the lighter. Reactants and products are each at their lowest found, and apart, from runs that aren't among those timed here. Atoms count as bonded within 1.22 times the sum of their covalent radii plus 0.1 Å, and hollows of different stacking aren't told apart.", "search": "The learned potential PET-MAD began 18 scans and 40 guesses with the bonds half made, and refined the lowest, which it also tried at 24 other places. Another learned potential climbed from 32 copies of the lowest tops. DFT tried 3 of the lowest paths, and a lower one may exist. Moves between sites and conformers are taken to be faster than the step. One calculator jumped between all these structures, which is the likely cause of any warning on its trajectory's energy.", "known_errors": ["Against 15 barriers of small molecules on Ru, Rh, Ir and NiAl, derived from measurements (three are those of functionals that match molecular beams, one of them RPBE), the mean absolute error was 0.41 eV (46% of the mean size) in rev-vdW-DF2, 0.50 (55%) in r²SCAN+rVV10, 0.35 (39%) in optB88-vdW and 0.16 (18%) in RPBE. On average rev-vdW-DF2 put the 7 from the gas 0.56 eV (77%) too low, the 5 splittings on the surface 0.29 eV (31%) too low and the 3 recombinations 0.28 eV (22%) too high. In rev-vdW-DF2, 29 differences between them of over 0.2 eV (0.87 on average) were 58% off, and 86% had the right sign. So rev-vdW-DF2 missed our pass mark (0.2 eV and 25%, with differences under 50% off and 85% right in sign). RPBE met it. Trends between faces are barely tested. No measured case had a halogen, a precursor or a large ligand, or was on Mo or a silicide.", "A random 162 steps were searched again on PET-MAD alone, about three times as hard and from another seed. In rev-vdW-DF2 its top was over 0.1 eV lower (about 14% of a typical barrier) in 24, and that much higher in 11. Only 10 of the lower ones were converged saddles that lead to the products, and those were at most 0.5 eV lower.", "As a test of the program alone, VASP made r²SCAN+rVV10 single points on the same structures for 1099 steps of smaller fragments without spin. Its barriers differed from our DFT code's by a mean 0.004 eV (0.6% of their mean size), and by at most 0.03."], "outcome": "The top is a saddle that was converged on DFT's forces, with a negative curvature along its mode. DFT relaxations from its two sides gave the structures before and after it. Those could stop at 0.05 eV/Å, so either may be a shelf and no true minimum.", "top_above_the_reactants_eV": {"rev-vdW-DF2": 1.44, "r²SCAN+rVV10": 1.35, "optB88-vdW": 1.4, "RPBE": 1.49, "range": "0.14 eV, 10% of their mean size (0.09 eV without RPBE)"}, "reaction_energy_eV": {"rev-vdW-DF2": 0.28, "r²SCAN+rVV10": 0.09, "optB88-vdW": 0.24, "RPBE": 0.43, "range": "0.34 eV, 131% of their mean size (0.19 eV without RPBE)", "signs": "agree"}, "rates": {"about": "By transition-state theory, at kT/h over the highest in free energy of the top and the two sides, with no tunnelling, diffusion or count of equivalent paths. Where two fragments meet, a constant is per site, and is to be multiplied by both coverages. The adsorbate's atoms vibrate harmonically on a rigid slab, with imaginary modes and those under 50 cm⁻¹ raised to that, which understates the entropy of what is loosely bound.", "°C": [200, 300, 400], "forward": {"rev-vdW-DF2_zero_point_change_to_the_top_eV": -0.08, "rev-vdW-DF2_prefactor_over_the_top_at_300_°C_per_s": "1.2e+13", "log10_rate_constant_per_s": {"rev-vdW-DF2": [-1.4, 1.2, 3.0], "r²SCAN+rVV10": [-0.5, 1.9, 3.6], "optB88-vdW": [-1.1, 1.5, 3.3], "RPBE": [-2.0, 0.7, 2.6], "range": [1.5, 1.2, 1.0], "range_without_RPBE": [0.9, 0.7, 0.6]}}, "backward": {"rev-vdW-DF2_zero_point_change_to_the_top_eV": 0.0, "rev-vdW-DF2_prefactor_over_the_top_at_300_°C_per_s": "2.9e+12", "log10_rate_constant_per_s": {"rev-vdW-DF2": [0.1, 2.3, 3.8], "r²SCAN+rVV10": [-1.0, 1.3, 3.0], "optB88-vdW": [0.0, 2.2, 3.7], "RPBE": [1.1, 3.1, 4.5], "range": [2.1, 1.8, 1.5], "range_without_RPBE": [1.1, 1.0, 0.8]}}}, "in_rev-vdW-DF2": {"apart": {"CH3N(C)CHC*": "C to 2 Al and 2 Co (×2)", "CHC*": "C to 1 Al and 2 Co (×2)", "CH3NC*": "C to 2 Al and 2 Co; N to 1 Co"}, "along_the_path": {"before": {"eV_against_the_top_on_the_structures_mesh": -0.18, "parting_C2–N4_Å": 1.5, "bonded": "C to 2 Al and 2 Co; C to 1 Co; C to 2 Al and 1 Co"}, "top": {"eV_against_the_top_on_the_structures_mesh": 0.0, "parting_C2–N4_Å": 1.85, "bonded": "C to 2 Al and 2 Co; C to 1 Co; C to 2 Al and 1 Co"}, "after": {"eV_against_the_top_on_the_structures_mesh": -0.94, "parting_C2–N4_Å": 3.5, "bonded": "C to 1 Al and 2 Co; C to 1 Al and 1 Co; C to 1 Co"}}, "at_the_top": {"bonds_to_the_slab_Å": {"C1–Co(s)": [1.81, 1.95], "C1–Al(s)": [2.39, 2.41], "C2–Co(s)": [2.01], "C5–Co(s)": [1.74], "C5–Al(s)": [2.36, 2.55]}, "own_bonds_Å": {"C1–C2": 1.36, "C2–H3": 1.09, "C2–N4": 1.85, "N4–C5": 1.27, "N4–C6": 1.46, "C6–H7": 1.1, "C6–H8": 1.1, "C6–H9": 1.1}, "bader_charge_e": -1.47, "bader_charges_e": {"C1": -0.82, "C2": -0.12, "H3": 0.08, "N4": -1.17, "C5": 0.1, "C6": 0.36, "H7": 0.04, "H8": 0.03, "H9": 0.04}, "work_function_eV": {"clean": 5.0, "with_it": 3.95}, "d_band_centre_of_the_bonded_atoms_when_clean_eV": -0.72, "largest_move_of_a_slab_atom_Å": 0.19, "wavenumbers_cm-1": "400i 36 96 148 161 200 312 357 374 430 498 516 567 780 966 1020 1084 1108 1325 1378 1430 1434 1595 2934 3002 3042 3083", "structure_Å": "C1 0.00 0.00 1.16; C2 -0.97 -0.69 1.83; H3 -0.93 -1.37 2.68; N4 -2.41 0.34 2.34; C5 -3.25 0.72 1.47; C6 -2.23 0.83 3.69; H7 -3.15 1.31 4.04; H8 -1.98 -0.02 4.35; H9 -1.40 1.55 3.72; Al(s) -1.62 1.19 -0.16; Al(s) 1.69 -1.27 0.03; Co(s) 0.78 1.03 -0.10; Co(s) -0.83 -1.22 -0.11; Al(s) -3.29 -1.29 -0.09; Co(s) -4.03 1.06 -0.05"}}, "doubts": ["Some of these results are doubtful; see the notes after them."], "notes_on_the_results": {"doubts": ["CH3N(C)CHC* has a moment, but r²SCAN+rVV10 would make the whole slab a magnet. So that method ran without spin, and its energy includes rev-vdW-DF2's change with spin, of -0.01 eV.", "CH3N(C)CHC* had the program's warning on its electronic state: unconfirmed state."]}, "run_times": ["a search for a fragment's poses with the learned potential PET-MAD (73 atoms): 470 s on 16 vCPUs (Intel Xeon).", "a search for a step's saddles with the learned potential PET-MAD (73 atoms): 702 s on 16 vCPUs (AMD EPYC).", "rev-vdW-DF2 search for a saddle and its ends in our DFT code, with the learned potential PET-MAD choosing the steps, 2 runs (73 atoms): 253 to 744 s each on 16 vCPUs (AMD EPYC, Intel Xeon).", "rev-vdW-DF2 relaxation of a slab in our DFT code (64 atoms): 17 s on 16 vCPUs (AMD EPYC).", "rev-vdW-DF2 single point on a slab in our DFT code, with a search for lower electronic states, 3 runs (64 to 73 atoms): 11 to 330 s each on 16 vCPUs (AMD EPYC).", "r²SCAN+rVV10 single point on a slab in our DFT code, with a search for lower electronic states, 2 runs (64 to 73 atoms): 66 to 203 s each on 16 vCPUs (AMD EPYC, Intel Xeon).", "optB88-vdW single point on a slab in our DFT code, with a search for lower electronic states, 2 runs (64 to 73 atoms): 23 to 66 s each on 16 vCPUs (AMD EPYC, Intel Xeon).", "RPBE single point on a slab in our DFT code, with a search for lower electronic states, 2 runs (64 to 73 atoms): 18 to 30 s each on 16 vCPUs (AMD EPYC, Intel Xeon).", "searches for saddles and their ends with a learned potential, and not DFT (73 atoms): 24 s on one shared H100.", "rev-vdW-DF2 force constants of an adsorbate by finite differences in our DFT code, 2 runs (73 atoms): 321 to 421 s each on 16 vCPUs (Intel Xeon)."]}